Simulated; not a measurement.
{"formula": "SmCd2", "space_group": "P6/mmm", "property": "plasma frequency and Fermi velocity", "method": {"name": "r²SCAN", "program": "Our DFT code and BoltzTraP2 26.3.1", "known_error": "In our tests on 28 metals, its plasma frequencies missed the measured ones by 13% in the median and were mostly too high, most of all in the magnets Fe and FeSn, at 1.7 and 2.6 times the measured."}, "notes": ["BoltzTraP2 interpolated the bands from 303 irreducible k-points. The sums over the Fermi surface are at 300 K, without spin–orbit coupling. The plasma frequency is Drude's, unscreened. All electrons are taken to have one mean free path λ, which isn't calculated. Correlations that make electrons heavier are left out.", "These are the figures of the magnetic order that is given, and can change much with that order.", "The remaining notes are on the crystal's structure and ground state.", "A measured crystal that otherwise matches it is reported with a distortion to a lower symmetry, which the calculated one lacks.", "Sm is calculated as trivalent, with its 4f electrons held in the core, so their moment and levels are left out. Its PAW file is pslibrary's, regenerated with an added f projector that was set by agreement with VASP."], "caution": "The crystal's structure or ground state is in some doubt; see the notes after the results.", "structure": {"cell": {"a": 4.953, "c": 3.544}, "sites": [["Sm", "1a", 0, 0, 0], ["Cd", "2d", "1/3", "2/3", 0.5]], "relaxed_in": "r²SCAN", "starting_structure": "a measured one from the Crystallography Open Database"}, "values": {"plasma_frequency_eV": 4.79, "rms_fermi_velocity_1e5_m_per_s": 5.61, "resistivity_times_mean_free_path_1e-16_ohm_m2": 12.8, "lowest_plasma_frequency_eV": 4.17, "highest_plasma_frequency_eV": 5.83, "resistivity_times_mean_free_path_along_best_axis_1e-16_ohm_m2": 8.44, "resistivity_times_mean_free_path_along_worst_axis_1e-16_ohm_m2": 17.2, "spin_polarisation_of_current_percent": 9}, "ground_state": {"method": "r²SCAN", "program": "our DFT code", "energy_above_hull_meV_per_atom": 0, "magnetic_order_without_4f_moments": "ferromagnetic", "kind_of_order_is_decided_in_this_method": false}, "notes_on_the_results": {"notes": ["The plasma frequency is 4.17 eV in the ab plane and 5.83 along c, with a root mean square of 4.79.", "The resistivity times λ is 17.2 × 10⁻¹⁶ Ω m² in the ab plane and 8.44 along c, with a harmonic mean of 12.8.", "The mean plasma frequency is 3.54 eV for the majority spin and 3.22 eV for the minority spin, which add in squares. In these sums the two spins have 0.40 and 0.29 states per eV and atom, with root-mean-square velocities of 5.45 and 5.82 × 10⁵ m/s. With one relaxation time, the current's spin polarisation is 9%, in favour of the majority spin.", "The remaining notes are on the crystal's structure and ground state.", "The crystal's relaxation began in space group P-3m1 with 3 atoms in the primitive cell, and ended within 0.03 Å of the higher symmetry of space group P6/mmm.", "The magnetic order is undecided, since the lowest states are too close to rank with confidence. DFT often gives a metal weak moments, outside its 4f shells, that the real one lacks, so this one's may not be real."]}, "run_times": {"this_property": ["Our DFT code, r²SCAN single point with band energies, 3 runs (3 atoms, 3,087 k-points, spin-polarised): from 11 s (bands at 320 k-points) to 13 s (bands at 119 k-points) on 16 vCPUs (AMD EPYC), summing to 36 s.", "BoltzTraP2, band interpolation and Boltzmann transport, 2 runs (3 atoms, 8 bands): 13 s (303 irreducible k-points) and 14 s (119 irreducible k-points) on 4 vCPUs (AMD EPYC).", "Together these used 11 vCPU-minutes."]}}